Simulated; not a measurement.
{"material": "amorphous Ga₀.₉Y₀.₁O₁.₅ on 4H-SiC", "family": "amorphous insulators on GaN and silicon carbide", "design": {"channel": "4H-SiC", "host": "Ga", "guest": "Y", "share": 0.1, "nitrogen": 0}, "what": "one periodic stack of amorphous Ga₀.₉Y₀.₁O₁.₅ and 4H-SiC(0001), with two interfaces", "formula": "Ga40Y4C120H24O78Si120", "method": "Quenched from the melt with the learned potential PET-MAD, and partly relaxed in r²SCAN with the channel's inner planes held. The barriers use this stack's line-up, HSE06 edges for the channel, and dielectric-dependent PBE0 edges for the vibrating glass. The channel is two mirrored halves, whose backs are capped with hydrogen and face each other across a gap.", "check_against_measurements": {"summary": "Barriers for holes were compared with 18 photoemission values from three groups, mostly of simple oxides on GaN. A change of insulator within one group's values was 0.63 eV off, against 1.03 eV for predicting no change, but among the metal oxides alone it was hardly better than predicting no change. Barriers for electrons failed the same check (1.6 eV off, no better than no change), and oxynitrides, the interface's own dipole and the other properties are unchecked.", "properties": {"barrier for holes": {"bar": "missed, with an error in a change of 0.63 eV, where 0.5 was allowed and predicting no change gives 1.03", "least_change_taken_as_resolved": "0.65 eV"}}, "failed": {"barrier for electrons": "an error in a change of 1.63 eV, against a bar of 0.50 and 1.60 for predicting no change"}}, "caveats": ["The hybrid's gaps of these glasses can miss those of real films by about 2 eV either way. Silica's is 9.9 eV against a measured 8.9 (Afanas'ev and Stesmans, 2000), and MgO's barriers on GaN are 2.3 eV for holes and 0.1 for electrons, against a measured 1.2 and 2.8 (Supardan and colleagues, 2019)."], "caution": "Some of these results are doubtful; see the notes after them.", "quench_ps": 13.8, "barriers_ev": {"electrons": -0.315, "holes": 2.053}, "r2scan_gap_at_one_k_point_ev": 2.394, "largest_force_left_ev_angstrom": 0.067, "structure_from_learned_potential": {"lattice_angstrom": [[9.228, 5.328, 0.0], [-9.228, 5.328, 0.0], [0.0, 0.0, 45.607]], "sites_fractional": [["Si", 0.0008, 0.5005, 0.6001], ["Si", 0.1629, 0.8304, 0.6019], ["Si", 0.0001, 0.0009, 0.6011], ["Si", 0.1709, 0.3386, 0.6005], ["Si", 0.3384, 0.6687, 0.6], ["Si", 0.3326, 0.166, 0.6011], ["Si", 0.5024, 0.5016, 0.6013], ["Si", 0.6699, 0.8353, 0.5996], ["Si", 0.5012, 0.9958, 0.6021], ["Si", 0.6683, 0.3369, 0.6007], ["Si", 0.8312, 0.6675, 0.6006], ["Si", 0.8357, 0.1698, 0.5997], ["C", 0.1683, 0.6676, 0.5877], ["C", 0.3332, 0.9974, 0.5885], ["C", 0.1669, 0.1685, 0.5876], ["C", 0.3365, 0.5012, 0.5867], ["C", 0.5029, 0.8348, 0.5864], ["C", 0.5001, 0.3337, 0.5875], ["C", 0.6659, 0.6671, 0.5866], ["C", 0.8355, 0.0024, 0.5868], ["C", 0.6659, 0.1671, 0.588], ["C", 0.8347, 0.5016, 0.5868], ["C", 0.9998, 0.8342, 0.5873], ["C", 0.0024, 0.3353, 0.5867], ["Si", 0.1669, 0.6672, 0.5459], ["Si", 0.3332, 0.9992, 0.5463], ["Si", 0.1666, 0.1669, 0.5459], ["Si", 0.3341, 0.5, 0.5455], ["Si", 0.5004, 0.8338, 0.5454], ["Si", 0.4998, 0.3334, 0.5459], ["Si", 0.6661, 0.6665, 0.5455], ["Si", 0.8339, 0.0003, 0.5454], ["Si", 0.666, 0.1665, 0.546], ["Si", 0.8335, 0.5003, 0.5456], ["Si", 0.0001, 0.8336, 0.5459], ["Si", 0.0005, 0.3337, 0.5454], ["C", 0.1667, 0.5, 0.532], ["C", 0.3333, 0.8333, 0.532], ["C", 0.1667, 1.0, 0.532], ["C", 0.3333, 0.3333, 0.532], ["C", 0.5, 0.6667, 0.532], ["C", 0.5, 0.1667, 0.532], ["C", 0.6667, 0.5, 0.532], ["C", 0.8333, 0.8333, 0.532], ["C", 0.6667, 1.0, 0.532], ["C", 0.8333, 0.3333, 0.532], ["C", 0.0, 0.6667, 0.532], ["C", 0.0, 0.1667, 0.532], ["Si", 0.1667, 0.5, 0.4905], ["Si", 0.3333, 0.8333, 0.4905], ["Si", 0.1667, 1.0, 0.4905], ["Si", 0.3333, 0.3333, 0.4905], ["Si", 0.5, 0.6667, 0.4905], ["Si", 0.5, 0.1667, 0.4905], ["Si", 0.6667, 0.5, 0.4905], ["Si", 0.8333, 0.8333, 0.4905], ["Si", 0.6667, 1.0, 0.4905], ["Si", 0.8333, 0.3333, 0.4905], ["Si", 0.0, 0.6667, 0.4905], ["Si", 0.0, 0.1667, 0.4905], ["C", 0.1667, 0.6667, 0.4766], ["C", 0.3333, 0.0, 0.4766], ["C", 0.1667, 0.1667, 0.4766], ["C", 0.3333, 0.5, 0.4766], ["C", 0.5, 0.8333, 0.4766], ["C", 0.5, 0.3333, 0.4766], ["C", 0.6667, 0.6667, 0.4766], ["C", 0.8333, 0.0, 0.4766], ["C", 0.6667, 0.1667, 0.4766], ["C", 0.8333, 0.5, 0.4766], ["C", 0.0, 0.8333, 0.4766], ["C", 0.0, 0.3333, 0.4766], ["Si", 0.1667, 0.6667, 0.4352], ["Si", 0.3333, 0.0, 0.4352], ["Si", 0.1667, 0.1667, 0.4352], ["Si", 0.3333, 0.5, 0.4352], ["Si", 0.5, 0.8333, 0.4352], ["Si", 0.5, 0.3333, 0.4352], ["Si", 0.6667, 0.6667, 0.4352], ["Si", 0.8333, 0.0, 0.4352], ["Si", 0.6667, 0.1667, 0.4352], ["Si", 0.8333, 0.5, 0.4352], ["Si", 0.0, 0.8333, 0.4352], ["Si", 0.0, 0.3333, 0.4352], ["C", 1.0, 0.5, 0.4216], ["C", 0.1667, 0.8333, 0.4216], ["C", 0.0, 0.0, 0.4216], ["C", 0.1667, 0.3333, 0.4216], ["C", 0.3333, 0.6667, 0.4216], ["C", 0.3333, 0.1667, 0.4216], ["C", 0.5, 0.5, 0.4216], ["C", 0.6667, 0.8333, 0.4216], ["C", 0.5, 1.0, 0.4216], ["C", 0.6667, 0.3333, 0.4216], ["C", 0.8333, 0.6667, 0.4216], ["C", 0.8333, 0.1667, 0.4216], ["Si", 1.0, 0.5, 0.38], ["Si", 0.1667, 0.8333, 0.38], ["Si", 0.0, 0.0, 0.38], ["Si", 0.1667, 0.3333, 0.38], ["Si", 0.3333, 0.6667, 0.38], ["Si", 0.3333, 0.1667, 0.38], ["Si", 0.5, 0.5, 0.38], ["Si", 0.6667, 0.8333, 0.38], ["Si", 0.5, 1.0, 0.38], ["Si", 0.6667, 0.3333, 0.38], ["Si", 0.8333, 0.6667, 0.38], ["Si", 0.8333, 0.1667, 0.38], ["C", 0.1667, 0.6667, 0.3662], ["C", 0.3333, 0.0, 0.3662], ["C", 0.1667, 0.1667, 0.3662], ["C", 0.3333, 0.5, 0.3662], ["C", 0.5, 0.8333, 0.3662], ["C", 0.5, 0.3333, 0.3662], ["C", 0.6667, 0.6667, 0.3662], ["C", 0.8333, 0.0, 0.3662], ["C", 0.6667, 0.1667, 0.3662], ["C", 0.8333, 0.5, 0.3662], ["C", 0.0, 0.8333, 0.3662], ["C", 0.0, 0.3333, 0.3662], ["H", 0.1667, 0.6667, 0.3428], ["H", 0.3333, 0.0, 0.3428], ["H", 0.1667, 0.1667, 0.3428], ["H", 0.3333, 0.5, 0.3428], ["H", 0.5, 0.8333, 0.3428], ["H", 0.5, 0.3333, 0.3428], ["H", 0.6667, 0.6667, 0.3428], ["H", 0.8333, 0.0, 0.3428], ["H", 0.6667, 0.1667, 0.3428], ["H", 0.8333, 0.5, 0.3428], ["H", 0.0, 0.8333, 0.3428], ["H", 0.0, 0.3333, 0.3428], ["Si", 0.9975, 0.5003, 0.9997], ["Si", 0.1679, 0.8358, 0.9992], ["Si", 0.9978, 0.0023, 0.9995], ["Si", 0.164, 0.333, 0.0004], ["Si", 0.3312, 0.6698, 0.0015], ["Si", 0.3344, 0.1697, 0.9998], ["Si", 0.4997, 0.5016, 0.0008], ["Si", 0.6667, 0.8356, 0.9996], ["Si", 0.4997, 0.0007, 0.999], ["Si", 0.6656, 0.3377, 0.9991], ["Si", 0.8315, 0.6689, 0.999], ["Si", 0.8333, 0.1682, 0.0009], ["C", 0.1649, 0.6683, 0.0139], ["C", 0.3341, 0.0018, 0.0133], ["C", 0.1651, 0.1675, 0.0134], ["C", 0.3313, 0.501, 0.0135], ["C", 0.5, 0.8345, 0.0137], ["C", 0.4996, 0.336, 0.0142], ["C", 0.666, 0.6689, 0.0136], ["C", 0.832, 0.0005, 0.0144], ["C", 0.6656, 0.1692, 0.0129], ["C", 0.8326, 0.5033, 0.0134], ["C", 0.9996, 0.8353, 0.0124], ["C", 0.9996, 0.3344, 0.014], ["Si", 0.1662, 0.6671, 0.0552], ["Si", 0.3337, 0.0003, 0.0548], ["Si", 0.1661, 0.1665, 0.055], ["Si", 0.3329, 0.4999, 0.0553], ["Si", 0.5003, 0.8338, 0.0552], ["Si", 0.5002, 0.3337, 0.0552], ["Si", 0.6668, 0.6672, 0.0551], ["Si", 0.833, 0.9998, 0.0553], ["Si", 0.6661, 0.1671, 0.0547], ["Si", 0.8331, 0.5008, 0.0548], ["Si", 0.9998, 0.8335, 0.0546], ["Si", 0.9999, 0.3334, 0.0553], ["C", 0.1667, 0.5, 0.0689], ["C", 0.3333, 0.8333, 0.0689], ["C", 0.1667, 1.0, 0.0689], ["C", 0.3333, 0.3333, 0.0689], ["C", 0.5, 0.6667, 0.0689], ["C", 0.5, 0.1667, 0.0689], ["C", 0.6667, 0.5, 0.0689], ["C", 0.8333, 0.8333, 0.0689], ["C", 0.6667, 1.0, 0.0689], ["C", 0.8333, 0.3333, 0.0689], ["C", 0.0, 0.6667, 0.0689], ["C", 0.0, 0.1667, 0.0689], ["Si", 0.1667, 0.5, 0.1104], ["Si", 0.3333, 0.8333, 0.1104], ["Si", 0.1667, 1.0, 0.1104], ["Si", 0.3333, 0.3333, 0.1104], ["Si", 0.5, 0.6667, 0.1104], ["Si", 0.5, 0.1667, 0.1104], ["Si", 0.6667, 0.5, 0.1104], ["Si", 0.8333, 0.8333, 0.1104], ["Si", 0.6667, 1.0, 0.1104], ["Si", 0.8333, 0.3333, 0.1104], ["Si", 0.0, 0.6667, 0.1104], ["Si", 0.0, 0.1667, 0.1104], ["C", 0.1667, 0.6667, 0.1242], ["C", 0.3333, 0.0, 0.1242], ["C", 0.1667, 0.1667, 0.1242], ["C", 0.3333, 0.5, 0.1242], ["C", 0.5, 0.8333, 0.1242], ["C", 0.5, 0.3333, 0.1242], ["C", 0.6667, 0.6667, 0.1242], ["C", 0.8333, 0.0, 0.1242], ["C", 0.6667, 0.1667, 0.1242], ["C", 0.8333, 0.5, 0.1242], ["C", 0.0, 0.8333, 0.1242], ["C", 0.0, 0.3333, 0.1242], ["Si", 0.1667, 0.6667, 0.1656], ["Si", 0.3333, 0.0, 0.1656], ["Si", 0.1667, 0.1667, 0.1656], ["Si", 0.3333, 0.5, 0.1656], ["Si", 0.5, 0.8333, 0.1656], ["Si", 0.5, 0.3333, 0.1656], ["Si", 0.6667, 0.6667, 0.1656], ["Si", 0.8333, 0.0, 0.1656], ["Si", 0.6667, 0.1667, 0.1656], ["Si", 0.8333, 0.5, 0.1656], ["Si", 0.0, 0.8333, 0.1656], ["Si", 0.0, 0.3333, 0.1656], ["C", 1.0, 0.5, 0.1793], ["C", 0.1667, 0.8333, 0.1793], ["C", 0.0, 0.0, 0.1793], ["C", 0.1667, 0.3333, 0.1793], ["C", 0.3333, 0.6667, 0.1793], ["C", 0.3333, 0.1667, 0.1793], ["C", 0.5, 0.5, 0.1793], ["C", 0.6667, 0.8333, 0.1793], ["C", 0.5, 1.0, 0.1793], ["C", 0.6667, 0.3333, 0.1793], ["C", 0.8333, 0.6667, 0.1793], ["C", 0.8333, 0.1667, 0.1793], ["Si", 1.0, 0.5, 0.2208], ["Si", 0.1667, 0.8333, 0.2208], ["Si", 0.0, 0.0, 0.2208], ["Si", 0.1667, 0.3333, 0.2208], ["Si", 0.3333, 0.6667, 0.2208], ["Si", 0.3333, 0.1667, 0.2208], ["Si", 0.5, 0.5, 0.2208], ["Si", 0.6667, 0.8333, 0.2208], ["Si", 0.5, 1.0, 0.2208], ["Si", 0.6667, 0.3333, 0.2208], ["Si", 0.8333, 0.6667, 0.2208], ["Si", 0.8333, 0.1667, 0.2208], ["C", 0.1667, 0.6667, 0.2347], ["C", 0.3333, 0.0, 0.2347], ["C", 0.1667, 0.1667, 0.2347], ["C", 0.3333, 0.5, 0.2347], ["C", 0.5, 0.8333, 0.2347], ["C", 0.5, 0.3333, 0.2347], ["C", 0.6667, 0.6667, 0.2347], ["C", 0.8333, 0.0, 0.2347], ["C", 0.6667, 0.1667, 0.2347], ["C", 0.8333, 0.5, 0.2347], ["C", 0.0, 0.8333, 0.2347], ["C", 0.0, 0.3333, 0.2347], ["H", 0.1667, 0.6667, 0.2581], ["H", 0.3333, 0.0, 0.2581], ["H", 0.1667, 0.1667, 0.2581], ["H", 0.3333, 0.5, 0.2581], ["H", 0.5, 0.8333, 0.2581], ["H", 0.5, 0.3333, 0.2581], ["H", 0.6667, 0.6667, 0.2581], ["H", 0.8333, 0.0, 0.2581], ["H", 0.6667, 0.1667, 0.2581], ["H", 0.8333, 0.5, 0.2581], ["H", 0.0, 0.8333, 0.2581], ["H", 0.0, 0.3333, 0.2581], ["O", 0.3037, 0.3607, 0.6924], ["Y", 0.5575, 0.172, 0.6704], ["O", 0.646, 0.107, 0.9102], ["O", 0.9906, 0.7631, 0.8036], ["O", 0.8378, 0.1636, 0.965], ["O", 0.1332, 0.6191, 0.9145], ["Ga", 0.0126, 0.3328, 0.6596], ["O", 0.8244, 0.5004, 0.9133], ["O", 0.7082, 0.146, 0.8068], ["O", 0.9873, 0.0057, 0.9634], ["Ga", 0.8327, 0.5812, 0.822], ["O", 0.3884, 0.8315, 0.9068], ["Ga", 0.3531, 0.4148, 0.8323], ["O", 0.0803, 0.9587, 0.6943], ["O", 0.8277, 0.6763, 0.8559], ["Ga", 0.9661, 0.2341, 0.7659], ["Ga", 0.6369, 0.1777, 0.7706], ["O", 0.6694, 0.3466, 0.6367], ["Ga", 0.9611, 0.4522, 0.9265], ["Ga", 0.5123, 0.533, 0.8937], ["Ga", 0.4655, 0.0223, 0.8927], ["O", 0.6797, 0.9478, 0.6854], ["O", 0.8242, 0.272, 0.755], ["O", 0.3204, 0.1917, 0.7355], ["O", 0.5017, 0.3758, 0.9135], ["O", 0.0028, 0.4926, 0.6363], ["O", 0.1799, 0.3627, 0.637], ["O", 0.2677, 0.7607, 0.7921], ["O", 0.334, 0.6665, 0.7429], ["Ga", 0.3431, 0.6892, 0.8191], ["O", 0.5701, 0.0009, 0.7477], ["O", 0.9988, 0.4976, 0.9648], ["O", 0.3234, 0.1575, 0.6367], ["O", 0.6899, 0.6561, 0.9128], ["Y", 0.7069, 0.7813, 0.8362], ["O", 0.9751, 0.8442, 0.9108], ["Ga", 0.3326, 0.5056, 0.9485], ["Ga", 0.5231, 0.2234, 0.8262], ["Ga", 0.022, 0.1841, 0.836], ["O", 0.5951, 0.3966, 0.6926], ["O", 0.3369, 0.1754, 0.9651], ["O", 0.9583, 0.5143, 0.8103], ["Ga", 0.6746, 0.019, 0.9442], ["O", 0.0047, 0.281, 0.804], ["Ga", 0.7116, 0.513, 0.6608], ["O", 0.1453, 0.3479, 0.7474], ["O", 0.5355, 0.8272, 0.8148], ["O", 0.3271, 0.6645, 0.9644], ["Ga", 0.0665, 0.6672, 0.7829], ["Ga", 0.2535, 0.6207, 0.7061], ["O", 0.1538, 0.0762, 0.7905], ["Ga", 0.052, 0.6383, 0.6663], ["Ga", 0.3103, 0.4985, 0.762], ["Ga", 0.1795, 0.0025, 0.6582], ["O", 0.6876, 0.9539, 0.8641], ["O", 0.0127, 0.6053, 0.7464], ["Ga", 0.2644, 0.774, 0.9398], ["O", 0.8187, 0.6638, 0.6357], ["Ga", 0.6076, 0.0031, 0.8339], ["O", 0.9222, 0.9847, 0.8303], ["O", 0.8937, 0.0763, 0.7396], ["Ga", 0.3542, 0.4875, 0.6609], ["Ga", 0.6726, 0.4912, 0.9397], ["O", 0.2644, 0.9196, 0.7487], ["Ga", 0.8617, 0.3228, 0.8229], ["Ga", 0.3402, 0.2096, 0.9271], ["Ga", 0.1321, 0.9995, 0.8913], ["Ga", 0.8398, 0.0145, 0.6585], ["Ga", 0.3889, 0.8508, 0.7597], ["O", 0.6633, 0.3497, 0.9638], ["O", 0.1529, 0.1606, 0.9137], ["O", 0.8482, 0.1774, 0.6359], ["Y", 0.8243, 0.4389, 0.7255], ["O", 0.8143, 0.6729, 0.9628], ["O", 0.8294, 0.0066, 0.9192], ["O", 0.6808, 0.8499, 0.6358], ["O", 0.8762, 0.5695, 0.6837], ["Y", 0.1094, 0.1652, 0.7162], ["O", 0.3224, 0.0527, 0.9065], ["Ga", 0.8053, 0.1231, 0.8885], ["O", 0.4936, 0.5056, 0.9643], ["O", 0.4452, 0.334, 0.8108], ["O", 0.9749, 0.1701, 0.6811], ["O", 0.4577, 0.1064, 0.7912], ["O", 0.7288, 0.2198, 0.7005], ["O", 0.1586, 0.9588, 0.8549], ["O", 0.3556, 0.5425, 0.9093], ["O", 0.4735, 0.4896, 0.75], ["O", 0.5065, 0.5028, 0.6378], ["O", 0.1437, 0.8222, 0.6385], ["O", 0.7103, 0.3717, 0.8328], ["Ga", 0.2145, 0.9139, 0.7108], ["O", 0.0878, 0.4804, 0.6874], ["Ga", 0.572, 0.4575, 0.7808], ["O", 0.504, 0.9856, 0.9633], ["Ga", 0.0702, 0.9437, 0.8201], ["O", 0.1742, 0.8356, 0.9636], ["O", 0.2022, 0.2754, 0.8512], ["O", 0.9585, 0.2874, 0.9139], ["O", 0.4226, 0.6558, 0.6854], ["O", 0.6359, 0.3559, 0.7586], ["Ga", 0.4455, 0.3668, 0.7176], ["Ga", 0.7355, 0.0706, 0.7201], ["Ga", 0.2787, 0.6453, 0.8891], ["O", 0.3577, 0.6723, 0.6354], ["O", 0.3389, 0.5269, 0.8017], ["O", 0.169, 0.3377, 0.9631], ["O", 0.2427, 0.619, 0.8517], ["O", 0.2017, 0.7523, 0.6926], ["O", 0.8987, 0.2382, 0.856], ["Ga", 0.0079, 0.1712, 0.9376], ["O", 0.6968, 0.6156, 0.8016], ["O", 0.5021, 0.5634, 0.8551], ["Ga", 0.8354, 0.8435, 0.9392], ["O", 0.676, 0.8475, 0.963], ["Ga", 0.5179, 0.8199, 0.6597], ["Ga", 0.8612, 0.6661, 0.8939], ["Ga", 0.3023, 0.0927, 0.7699], ["O", 0.3449, 0.0396, 0.6842], ["O", 0.4965, 0.0732, 0.8526], ["O", 0.51, 0.9828, 0.6383], ["O", 0.9974, 0.0002, 0.6375]]}, "structure_after_r2scan": {"lattice_angstrom": [[9.228, 5.328, 0.0], [-9.228, 5.328, 0.0], [0.0, 0.0, 45.607]], "sites_fractional": [["Si", 0.0004, 0.4986, 0.6003], ["Si", 0.1623, 0.8284, 0.6018], ["Si", 0.9994, 0.9988, 0.6011], ["Si", 0.1703, 0.3367, 0.6006], ["Si", 0.3375, 0.6672, 0.6001], ["Si", 0.332, 0.1645, 0.6013], ["Si", 0.5016, 0.4999, 0.6013], ["Si", 0.6691, 0.8331, 0.5994], ["Si", 0.5008, 0.9943, 0.602], ["Si", 0.6678, 0.3351, 0.6007], ["Si", 0.8306, 0.6655, 0.6009], ["Si", 0.8349, 0.168, 0.5999], ["C", 0.1675, 0.6659, 0.5877], ["C", 0.3328, 0.9962, 0.5885], ["C", 0.1664, 0.167, 0.5877], ["C", 0.3357, 0.4997, 0.5868], ["C", 0.5023, 0.8331, 0.5863], ["C", 0.4996, 0.3322, 0.5876], ["C", 0.6657, 0.6654, 0.5867], ["C", 0.8349, 0.0009, 0.5868], ["C", 0.6658, 0.1659, 0.588], ["C", 0.8345, 0.5001, 0.587], ["C", 0.9991, 0.8323, 0.5874], ["C", 0.0018, 0.3335, 0.5869], ["Si", 0.1667, 0.6668, 0.5459], ["Si", 0.3331, 0.9989, 0.5464], ["Si", 0.1665, 0.1668, 0.546], ["Si", 0.3341, 0.4998, 0.5456], ["Si", 0.5003, 0.8334, 0.5454], ["Si", 0.4997, 0.3331, 0.546], ["Si", 0.6661, 0.6661, 0.5456], ["Si", 0.8339, 0.0001, 0.5455], ["Si", 0.6659, 0.1662, 0.546], ["Si", 0.8335, 0.5001, 0.5457], ["Si", 0.9998, 0.8332, 0.5459], ["Si", 0.0004, 0.3333, 0.5455], ["C", 0.1667, 0.5, 0.532], ["C", 0.3333, 0.8333, 0.532], ["C", 0.1667, 1.0, 0.532], ["C", 0.3333, 0.3333, 0.532], ["C", 0.5, 0.6667, 0.532], ["C", 0.5, 0.1667, 0.532], ["C", 0.6667, 0.5, 0.532], ["C", 0.8333, 0.8333, 0.532], ["C", 0.6667, 1.0, 0.532], ["C", 0.8333, 0.3333, 0.532], ["C", 0.0, 0.6667, 0.532], ["C", 0.0, 0.1667, 0.532], ["Si", 0.1667, 0.5, 0.4905], ["Si", 0.3333, 0.8333, 0.4905], ["Si", 0.1667, 1.0, 0.4905], ["Si", 0.3333, 0.3333, 0.4905], ["Si", 0.5, 0.6667, 0.4905], ["Si", 0.5, 0.1667, 0.4905], ["Si", 0.6667, 0.5, 0.4905], ["Si", 0.8333, 0.8333, 0.4905], ["Si", 0.6667, 1.0, 0.4905], ["Si", 0.8333, 0.3333, 0.4905], ["Si", 0.0, 0.6667, 0.4905], ["Si", 0.0, 0.1667, 0.4905], ["C", 0.1667, 0.6667, 0.4766], ["C", 0.3333, 0.0, 0.4766], ["C", 0.1667, 0.1667, 0.4766], ["C", 0.3333, 0.5, 0.4766], ["C", 0.5, 0.8333, 0.4766], ["C", 0.5, 0.3333, 0.4766], ["C", 0.6667, 0.6667, 0.4766], ["C", 0.8333, 0.0, 0.4766], ["C", 0.6667, 0.1667, 0.4766], ["C", 0.8333, 0.5, 0.4766], ["C", 0.0, 0.8333, 0.4766], ["C", 0.0, 0.3333, 0.4766], ["Si", 0.1667, 0.6667, 0.4352], ["Si", 0.3333, 0.0, 0.4352], ["Si", 0.1667, 0.1667, 0.4352], ["Si", 0.3333, 0.5, 0.4352], ["Si", 0.5, 0.8333, 0.4352], ["Si", 0.5, 0.3333, 0.4352], ["Si", 0.6667, 0.6667, 0.4352], ["Si", 0.8333, 0.0, 0.4352], ["Si", 0.6667, 0.1667, 0.4352], ["Si", 0.8333, 0.5, 0.4352], ["Si", 0.0, 0.8333, 0.4352], ["Si", 0.0, 0.3333, 0.4352], ["C", 1.0, 0.5, 0.4216], ["C", 0.1667, 0.8333, 0.4216], ["C", 0.0, 0.0, 0.4216], ["C", 0.1667, 0.3333, 0.4216], ["C", 0.3333, 0.6667, 0.4216], ["C", 0.3333, 0.1667, 0.4216], ["C", 0.5, 0.5, 0.4216], ["C", 0.6667, 0.8333, 0.4216], ["C", 0.5, 1.0, 0.4216], ["C", 0.6667, 0.3333, 0.4216], ["C", 0.8333, 0.6667, 0.4216], ["C", 0.8333, 0.1667, 0.4216], ["Si", 1.0, 0.5, 0.38], ["Si", 0.1667, 0.8333, 0.38], ["Si", 0.0, 0.0, 0.38], ["Si", 0.1667, 0.3333, 0.38], ["Si", 0.3333, 0.6667, 0.38], ["Si", 0.3333, 0.1667, 0.38], ["Si", 0.5, 0.5, 0.38], ["Si", 0.6667, 0.8333, 0.38], ["Si", 0.5, 1.0, 0.38], ["Si", 0.6667, 0.3333, 0.38], ["Si", 0.8333, 0.6667, 0.38], ["Si", 0.8333, 0.1667, 0.38], ["C", 0.1667, 0.6667, 0.3662], ["C", 0.3333, 0.0, 0.3662], ["C", 0.1667, 0.1667, 0.3662], ["C", 0.3333, 0.5, 0.3662], ["C", 0.5, 0.8333, 0.3662], ["C", 0.5, 0.3333, 0.3662], ["C", 0.6667, 0.6667, 0.3662], ["C", 0.8333, 0.0, 0.3662], ["C", 0.6667, 0.1667, 0.3662], ["C", 0.8333, 0.5, 0.3662], ["C", 0.0, 0.8333, 0.3662], ["C", 0.0, 0.3333, 0.3662], ["H", 0.1667, 0.6667, 0.3428], ["H", 0.3333, 0.0, 0.3428], ["H", 0.1667, 0.1667, 0.3428], ["H", 0.3333, 0.5, 0.3428], ["H", 0.5, 0.8333, 0.3428], ["H", 0.5, 0.3333, 0.3428], ["H", 0.6667, 0.6667, 0.3428], ["H", 0.8333, 0.0, 0.3428], ["H", 0.6667, 0.1667, 0.3428], ["H", 0.8333, 0.5, 0.3428], ["H", 0.0, 0.8333, 0.3428], ["H", 0.0, 0.3333, 0.3428], ["Si", 0.9974, 0.4988, 0.9998], ["Si", 0.1681, 0.8344, 0.9991], ["Si", 0.9981, 0.0008, 0.9999], ["Si", 0.1637, 0.3312, 0.0006], ["Si", 0.3312, 0.6682, 0.0015], ["Si", 0.3342, 0.1681, 0.0], ["Si", 0.5, 0.5002, 0.001], ["Si", 0.6669, 0.8341, 0.9999], ["Si", 0.4999, 0.9995, 0.9991], ["Si", 0.6655, 0.336, 0.9994], ["Si", 0.8316, 0.6673, 0.9993], ["Si", 0.8333, 0.1669, 0.001], ["C", 0.165, 0.6669, 0.0138], ["C", 0.3341, 0.0006, 0.0132], ["C", 0.1653, 0.1663, 0.0135], ["C", 0.3314, 0.4998, 0.0134], ["C", 0.4998, 0.8329, 0.0137], ["C", 0.4995, 0.3346, 0.0143], ["C", 0.6661, 0.6676, 0.0137], ["C", 0.8322, 0.9995, 0.0144], ["C", 0.6658, 0.1679, 0.013], ["C", 0.8327, 0.5019, 0.0135], ["C", 0.9999, 0.834, 0.0124], ["C", 0.9995, 0.3331, 0.014], ["Si", 0.1661, 0.6669, 0.0551], ["Si", 0.3338, 0.0, 0.0547], ["Si", 0.166, 0.1663, 0.055], ["Si", 0.3328, 0.4996, 0.0553], ["Si", 0.5002, 0.8335, 0.0551], ["Si", 0.5002, 0.3335, 0.0552], ["Si", 0.6667, 0.6669, 0.0551], ["Si", 0.833, 0.9996, 0.0553], ["Si", 0.6661, 0.1669, 0.0547], ["Si", 0.8331, 0.5005, 0.0548], ["Si", 0.9999, 0.8332, 0.0546], ["Si", 0.9998, 0.333, 0.0553], ["C", 0.1667, 0.5, 0.0689], ["C", 0.3333, 0.8333, 0.0689], ["C", 0.1667, 1.0, 0.0689], ["C", 0.3333, 0.3333, 0.0689], ["C", 0.5, 0.6667, 0.0689], ["C", 0.5, 0.1667, 0.0689], ["C", 0.6667, 0.5, 0.0689], ["C", 0.8333, 0.8333, 0.0689], ["C", 0.6667, 1.0, 0.0689], ["C", 0.8333, 0.3333, 0.0689], ["C", 0.0, 0.6667, 0.0689], ["C", 0.0, 0.1667, 0.0689], ["Si", 0.1667, 0.5, 0.1104], ["Si", 0.3333, 0.8333, 0.1104], ["Si", 0.1667, 1.0, 0.1104], ["Si", 0.3333, 0.3333, 0.1104], ["Si", 0.5, 0.6667, 0.1104], ["Si", 0.5, 0.1667, 0.1104], ["Si", 0.6667, 0.5, 0.1104], ["Si", 0.8333, 0.8333, 0.1104], ["Si", 0.6667, 1.0, 0.1104], ["Si", 0.8333, 0.3333, 0.1104], ["Si", 0.0, 0.6667, 0.1104], ["Si", 0.0, 0.1667, 0.1104], ["C", 0.1667, 0.6667, 0.1242], ["C", 0.3333, 0.0, 0.1242], ["C", 0.1667, 0.1667, 0.1242], ["C", 0.3333, 0.5, 0.1242], ["C", 0.5, 0.8333, 0.1242], ["C", 0.5, 0.3333, 0.1242], ["C", 0.6667, 0.6667, 0.1242], ["C", 0.8333, 0.0, 0.1242], ["C", 0.6667, 0.1667, 0.1242], ["C", 0.8333, 0.5, 0.1242], ["C", 0.0, 0.8333, 0.1242], ["C", 0.0, 0.3333, 0.1242], ["Si", 0.1667, 0.6667, 0.1656], ["Si", 0.3333, 0.0, 0.1656], ["Si", 0.1667, 0.1667, 0.1656], ["Si", 0.3333, 0.5, 0.1656], ["Si", 0.5, 0.8333, 0.1656], ["Si", 0.5, 0.3333, 0.1656], ["Si", 0.6667, 0.6667, 0.1656], ["Si", 0.8333, 0.0, 0.1656], ["Si", 0.6667, 0.1667, 0.1656], ["Si", 0.8333, 0.5, 0.1656], ["Si", 0.0, 0.8333, 0.1656], ["Si", 0.0, 0.3333, 0.1656], ["C", 1.0, 0.5, 0.1793], ["C", 0.1667, 0.8333, 0.1793], ["C", 0.0, 0.0, 0.1793], ["C", 0.1667, 0.3333, 0.1793], ["C", 0.3333, 0.6667, 0.1793], ["C", 0.3333, 0.1667, 0.1793], ["C", 0.5, 0.5, 0.1793], ["C", 0.6667, 0.8333, 0.1793], ["C", 0.5, 1.0, 0.1793], ["C", 0.6667, 0.3333, 0.1793], ["C", 0.8333, 0.6667, 0.1793], ["C", 0.8333, 0.1667, 0.1793], ["Si", 1.0, 0.5, 0.2208], ["Si", 0.1667, 0.8333, 0.2208], ["Si", 0.0, 0.0, 0.2208], ["Si", 0.1667, 0.3333, 0.2208], ["Si", 0.3333, 0.6667, 0.2208], ["Si", 0.3333, 0.1667, 0.2208], ["Si", 0.5, 0.5, 0.2208], ["Si", 0.6667, 0.8333, 0.2208], ["Si", 0.5, 1.0, 0.2208], ["Si", 0.6667, 0.3333, 0.2208], ["Si", 0.8333, 0.6667, 0.2208], ["Si", 0.8333, 0.1667, 0.2208], ["C", 0.1667, 0.6667, 0.2347], ["C", 0.3333, 0.0, 0.2347], ["C", 0.1667, 0.1667, 0.2347], ["C", 0.3333, 0.5, 0.2347], ["C", 0.5, 0.8333, 0.2347], ["C", 0.5, 0.3333, 0.2347], ["C", 0.6667, 0.6667, 0.2347], ["C", 0.8333, 0.0, 0.2347], ["C", 0.6667, 0.1667, 0.2347], ["C", 0.8333, 0.5, 0.2347], ["C", 0.0, 0.8333, 0.2347], ["C", 0.0, 0.3333, 0.2347], ["H", 0.1667, 0.6667, 0.2581], ["H", 0.3333, 0.0, 0.2581], ["H", 0.1667, 0.1667, 0.2581], ["H", 0.3333, 0.5, 0.2581], ["H", 0.5, 0.8333, 0.2581], ["H", 0.5, 0.3333, 0.2581], ["H", 0.6667, 0.6667, 0.2581], ["H", 0.8333, 0.0, 0.2581], ["H", 0.6667, 0.1667, 0.2581], ["H", 0.8333, 0.5, 0.2581], ["H", 0.0, 0.8333, 0.2581], ["H", 0.0, 0.3333, 0.2581], ["O", 0.3055, 0.3531, 0.6925], ["Y", 0.5634, 0.1679, 0.6702], ["O", 0.6467, 0.0984, 0.9098], ["O", 0.993, 0.7504, 0.8042], ["O", 0.8377, 0.1609, 0.965], ["O", 0.1316, 0.6118, 0.9145], ["Ga", 0.0118, 0.3272, 0.6596], ["O", 0.8235, 0.4946, 0.9139], ["O", 0.7083, 0.1341, 0.8071], ["O", 0.9882, 0.003, 0.9636], ["Ga", 0.8349, 0.5688, 0.8226], ["O", 0.3861, 0.8244, 0.907], ["Ga", 0.3555, 0.4033, 0.8324], ["O", 0.0846, 0.9526, 0.6942], ["O", 0.8283, 0.6642, 0.8563], ["Ga", 0.9682, 0.226, 0.7657], ["Ga", 0.6396, 0.1672, 0.7706], ["O", 0.6704, 0.3434, 0.6369], ["Ga", 0.9595, 0.4457, 0.9269], ["Ga", 0.5122, 0.5267, 0.8939], ["Ga", 0.4657, 0.0144, 0.8928], ["O", 0.6776, 0.9406, 0.6852], ["O", 0.8283, 0.2682, 0.7563], ["O", 0.3194, 0.1807, 0.7355], ["O", 0.5016, 0.3706, 0.9139], ["O", 0.0037, 0.4897, 0.6366], ["O", 0.1791, 0.3589, 0.6373], ["O", 0.2701, 0.7491, 0.7922], ["O", 0.3369, 0.6567, 0.7428], ["Ga", 0.3455, 0.6774, 0.8192], ["O", 0.5724, 0.9903, 0.7478], ["O", 0.9989, 0.4954, 0.9649], ["O", 0.3226, 0.1555, 0.6369], ["O", 0.6898, 0.6509, 0.9127], ["Y", 0.7093, 0.7695, 0.8362], ["O", 0.9753, 0.8383, 0.9114], ["Ga", 0.3333, 0.5019, 0.9488], ["Ga", 0.5264, 0.2119, 0.826], ["Ga", 0.0248, 0.1709, 0.8358], ["O", 0.598, 0.391, 0.6929], ["O", 0.336, 0.1728, 0.9653], ["O", 0.9625, 0.5028, 0.8111], ["Ga", 0.6753, 0.015, 0.9446], ["O", 0.0052, 0.2664, 0.8039], ["Ga", 0.7135, 0.5093, 0.661], ["O", 0.1478, 0.3381, 0.7475], ["O", 0.5375, 0.8153, 0.8152], ["O", 0.3265, 0.6606, 0.9643], ["Ga", 0.0684, 0.6547, 0.7835], ["Ga", 0.2531, 0.6125, 0.7061], ["O", 0.1568, 0.0629, 0.7914], ["Ga", 0.0534, 0.6342, 0.6663], ["Ga", 0.313, 0.4887, 0.7619], ["Ga", 0.1823, 0.9983, 0.6579], ["O", 0.6892, 0.9422, 0.8644], ["O", 0.0164, 0.5938, 0.7471], ["Ga", 0.2605, 0.7665, 0.94], ["O", 0.8187, 0.6605, 0.6361], ["Ga", 0.6089, 0.991, 0.8342], ["O", 0.925, 0.971, 0.8311], ["O", 0.8945, 0.069, 0.7392], ["Ga", 0.3534, 0.4795, 0.661], ["Ga", 0.6723, 0.4874, 0.9403], ["O", 0.268, 0.9106, 0.7485], ["Ga", 0.8646, 0.3103, 0.823], ["Ga", 0.341, 0.2039, 0.9274], ["Ga", 0.1336, 0.9921, 0.892], ["Ga", 0.8382, 0.0094, 0.658], ["Ga", 0.3903, 0.84, 0.7597], ["O", 0.6633, 0.3461, 0.9641], ["O", 0.1536, 0.1541, 0.914], ["O", 0.8468, 0.1738, 0.6362], ["Y", 0.8281, 0.4318, 0.7255], ["O", 0.8143, 0.67, 0.9629], ["O", 0.8319, 0.0019, 0.9195], ["O", 0.6792, 0.8458, 0.6357], ["O", 0.8778, 0.5647, 0.6841], ["Y", 0.1094, 0.1568, 0.7156], ["O", 0.3249, 0.0477, 0.9068], ["Ga", 0.8067, 0.1135, 0.8886], ["O", 0.4949, 0.5041, 0.9644], ["O", 0.449, 0.3235, 0.8111], ["O", 0.9739, 0.1631, 0.6811], ["O", 0.4598, 0.0963, 0.791], ["O", 0.7301, 0.2119, 0.7015], ["O", 0.1581, 0.9435, 0.8562], ["O", 0.3566, 0.5375, 0.9096], ["O", 0.4752, 0.4783, 0.7502], ["O", 0.5055, 0.5001, 0.6378], ["O", 0.144, 0.8189, 0.6385], ["O", 0.7134, 0.3596, 0.833], ["Ga", 0.2214, 0.911, 0.7105], ["O", 0.0858, 0.4718, 0.6881], ["Ga", 0.5743, 0.4462, 0.7809], ["O", 0.5058, 0.9849, 0.9634], ["Ga", 0.0734, 0.9306, 0.821], ["O", 0.1742, 0.833, 0.9634], ["O", 0.2052, 0.2612, 0.8509], ["O", 0.9588, 0.2824, 0.914], ["O", 0.4215, 0.6486, 0.6852], ["O", 0.6367, 0.3445, 0.7584], ["Ga", 0.4463, 0.3563, 0.7176], ["Ga", 0.7351, 0.0592, 0.7198], ["Ga", 0.2782, 0.6383, 0.8894], ["O", 0.3555, 0.6716, 0.6355], ["O", 0.3394, 0.5146, 0.8017], ["O", 0.1684, 0.3348, 0.9631], ["O", 0.2469, 0.6084, 0.8519], ["O", 0.2038, 0.7461, 0.6927], ["O", 0.9012, 0.225, 0.8559], ["Ga", 0.01, 0.1679, 0.9379], ["O", 0.6991, 0.6029, 0.802], ["O", 0.5039, 0.5531, 0.855], ["Ga", 0.8373, 0.8404, 0.9399], ["O", 0.6765, 0.8447, 0.9631], ["Ga", 0.5154, 0.8139, 0.6592], ["Ga", 0.8614, 0.6605, 0.8945], ["Ga", 0.3041, 0.0828, 0.77], ["O", 0.3502, 0.0348, 0.6837], ["O", 0.4975, 0.0622, 0.8526], ["O", 0.5112, 0.9812, 0.6382], ["O", 0.9965, 0.9969, 0.6375]]}, "definitions": "The barrier for holes is the channel's valence edge less the insulator's, and that for electrons is the insulator's conduction edge less the channel's. By our own rule, the glass's valence edge passes over one filled level for every 20 anions, which in oxides usually puts it 0.2 to 0.7 eV under the highest, and with nitrogen can put it further. Its conduction edge passes over up to as many empty levels that are spread over fewer than ten atoms.", "notes_on_the_results": {"known_limit": "Against 12 measured cases on GaN and SiC, ten of this method's conduction edges were within about 0.8 eV, as often high as low. MgO's was about 3 eV too low, and that of an oxide of Al and Ti 1.5 eV too high. So a change in the barrier for electrons between insulators was no better than predicting none. "}, "run_times": ["r²SCAN and HSE06 on the channel's crystal (8 atoms): 8 s on 16 vCPUs (Intel Xeon).", "melt, quench and vibrations of the glass with PET-MAD, 6 runs (120 atoms): 2,027 to 2,249 s each on 4 vCPUs (AMD EPYC).", "r²SCAN relaxation of the glass in the DFT code, 6 runs (120 atoms): 120 to 262 s each on 16 vCPUs (AMD EPYC).", "levels of the glass in the DFT code, once with HSE06 and twice with dielectric-dependent PBE0, 6 runs (120 atoms): 415 to 576 s each on 16 vCPUs (AMD EPYC, Intel Xeon).", "melt and quench of the insulator on the channel with PET-MAD, 10 runs (290 atoms): 598 to 3,081 s each on 16 vCPUs (AMD EPYC, Intel Xeon).", "r²SCAN relaxation of the stack in the DFT code, 10 runs (386 atoms): 175 to 486 s each on 16 vCPUs (AMD EPYC, Intel Xeon)."]}